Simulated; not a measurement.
{"formula": "CaMg2Ge", "space_group": "P4/nmm", "property": "electric field gradients and quadrupole couplings", "method": {"name": "r²SCAN", "program": "dft", "known_error": "In our tests on 74 crystals, 83 quadrupole couplings of various elements lay typically 10% from the measured ones, and within 25% four times in five, though small ones can be far off."}, "notes": ["The gradients are for atoms at rest. Vzz is the tensor's principal value of largest size. A coupling is the size of eQVzz/h, for the isotope's tabulated quadrupole moment Q (Stone, IAEA, INDC(NDS)-0833, 2021). A site's number counts its element's sites in the structure's order."], "caution": "Some of these results are doubtful; see the notes after them.", "structure": {"origin_choice": 2, "cell": {"a": 4.312, "c": 10.433}, "sites": [["Ca", "2c", 0.25, 0.25, 0.2497], ["Mg", "2a", 0.75, 0.25, 0], ["Mg", "2c", 0.25, 0.25, 0.5688], ["Ge", "2c", 0.25, 0.25, 0.8357]], "relaxed_in": "r²SCAN", "starting_structure": "a calculated one from the Alexandria database"}, "values": {"sites": {"Ca": {"Vzz_1e21_V_per_m2": 1.68, "asymmetry": 0.0, "isotope": "43Ca", "quadrupole_coupling_size_MHz": 1.66, "highest_NQR_line_MHz": 0.355}, "Mg1": {"Vzz_1e21_V_per_m2": -0.35, "asymmetry": 0.0, "Vzz_axis": "along c", "isotope": "25Mg", "quadrupole_coupling_size_MHz": 1.7, "highest_NQR_line_MHz": 0.511}, "Mg2": {"Vzz_1e21_V_per_m2": -0.96, "asymmetry": 0.0, "Vzz_axis": "along c (towards a neighbouring Ge)", "isotope": "25Mg", "quadrupole_coupling_size_MHz": 4.64, "highest_NQR_line_MHz": 1.39}, "Ge": {"Vzz_1e21_V_per_m2": 6.73, "asymmetry": 0.0, "isotope": "73Ge", "quadrupole_coupling_size_MHz": 31.9, "highest_NQR_line_MHz": 5.32}}}, "ground_state": {"method": "r²SCAN", "program": "dft", "energy_above_hull_meV_per_atom": 94, "magnetic_order": "none"}, "notes_on_the_results": {"notes": ["At Ca and Ge, a coarser mesh of k-points may change the gradient by up to a quarter, or by 0.04 × 10²¹ V/m² where it is small."]}, "run_times": {"this_property": ["r²SCAN single point with electric field gradients (8 atoms, 2,000 k-points): 12 s on 16 vCPUs (Intel Xeon).", "r²SCAN single point with electric field gradients (8 atoms, 968 k-points): 25 s on 4 vCPUs (Intel Xeon).", "Together these used 4.9 vCPU-minutes."]}}